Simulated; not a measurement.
{"formula": "Zr4Ni3As8", "space_group": "P-4m2", "property": "plasma frequency and Fermi velocity", "method": {"name": "r²SCAN", "program": "The DFT code and BoltzTraP2 26.3.1", "known_error": "In our tests on 28 metals, its plasma frequencies missed the measured ones by 13% in the median and were mostly too high, most of all in the magnets Fe and FeSn, at 1.7 and 2.6 times the measured."}, "notes": ["BoltzTraP2 interpolated the bands from 546 irreducible k-points. The sums over the Fermi surface are at 300 K, without spin–orbit coupling. The plasma frequency is Drude's, unscreened. All electrons are taken to have one mean free path λ, which isn't calculated. Correlations that make electrons heavier are left out."], "values": {"plasma_frequency_eV": 3.97, "rms_fermi_velocity_1e5_m_per_s": 6.1, "resistivity_times_mean_free_path_1e-16_ohm_m2": 21.0, "lowest_plasma_frequency_eV": 1.96, "highest_plasma_frequency_eV": 4.66, "resistivity_times_mean_free_path_along_best_axis_1e-16_ohm_m2": 15.8, "resistivity_times_mean_free_path_along_worst_axis_1e-16_ohm_m2": 60.6}, "structure": {"cell": {"a": 3.814, "c": 17.586}, "sites": [["Zr", "2g", 0, 0.5, 0.1335], ["Zr", "2g", 0, 0.5, 0.6233], ["Ni", "1a", 0, 0, 0], ["Ni", "1b", 0.5, 0.5, 0], ["Ni", "1c", 0.5, 0.5, 0.5], ["As", "2e", 0, 0, 0.2551], ["As", "2f", 0.5, 0.5, 0.2551], ["As", "2g", 0, 0.5, 0.4297], ["As", "2g", 0, 0.5, 0.92]], "relaxed_in": "r²SCAN", "starting_structure": "a calculated one from the Materials Project"}, "ground_state": {"method": "r²SCAN", "program": "dft", "energy_above_hull_meV_per_atom": 15, "magnetic_order": "none"}, "notes_on_the_results": {"notes": ["The plasma frequency is 4.66 eV in the ab plane and 1.96 along c, with a root mean square of 3.97. On their own k-mesh, these sums have 0.28 states per eV and atom at the Fermi level.", "The resistivity times λ is 15.8 × 10⁻¹⁶ Ω m² in the ab plane and 60.6 along c, with a harmonic mean of 21.0."]}, "run_times": {"this_property": ["r²SCAN single point with band energies, 7 runs (15 atoms, 200 k-points): from 12 s (bands at 98 k-points) to 69 s (bands at 546 k-points) on 16 vCPUs, summing to 4.2 min.", "BoltzTraP2, band interpolation and Boltzmann transport, 4 runs (15 atoms, 9 bands): from 6 s (98 irreducible k-points) to 11 s (546 irreducible k-points) on 4 vCPUs (AMD EPYC), summing to 31 s.", "Together these used 68 vCPU-minutes."]}}